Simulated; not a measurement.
{"formula": "Sc5Bi2Sb2", "space_group": "Cmce", "property": "Bader charges", "method": {"name": "r²SCAN, with Bader's analysis of the density", "program": "our DFT code", "known_error": "In our tests on over 100 crystals, our DFT code's and VASP's mean charges of an element differed by 0.01 e in the median, and by about 0.3 e at most, in perchlorates, where our DFT code's match a calculation with all the electrons."}, "notes": ["A Bader charge is not an oxidation state: in a salt it's usually smaller, and in an alloy it also counts how the atoms share the space.", "Our own script averages the atoms' charges, and gives any maximum of the density on a bond between two like atoms of a non-metal or metalloid to those atoms.", "Electrons between the atoms, as in an electride, count as an atom's unless the density has a maximum there.", "The values leave out spin–orbit coupling.", "The remaining notes are on the crystal's structure and ground state.", "r²SCAN can give a metal moments that are too large, or that the real one lacks, and can choose the wrong order."], "values": {"mean_charges_e": {"Sc": 1.44, "Bi": -1.75, "Sb": -1.84}, "mean_basin_volumes_Å3": {"Sc": 13.3, "Bi": 42.4, "Sb": 36.2}}, "structure": {"cell": {"a": 14.582, "b": 7.836, "c": 7.825}, "sites": [["Sc", "4a", 0, 0, 0], ["Sc", "16g", 0.1314, 0.1532, 0.3419], ["Bi", "8d", 0.2023, 0, 0], ["Sb", "8f", 0, 0.1477, 0.6448]], "relaxed_in": "r²SCAN", "starting_structure": "a calculated one from the Alexandria database"}, "ground_state": {"method": "r²SCAN", "program": "our DFT code", "energy_above_hull_meV_per_atom": 37, "magnetic_order": "ferromagnetic"}, "run_times": {"this_property": ["Our DFT code, r²SCAN single point with Bader charges (18 atoms, 240 k-points, spin-polarised): 78 s on 16 vCPUs (AMD EPYC)."]}}